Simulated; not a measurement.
{"formula": "TbPdTl", "space_group": "P-62m", "property": "optical response and colour of a metal", "method": {"name": "r²SCAN", "program": "our DFT code", "known_error": "In our tests on 21 metals, its reflectance near 633 nm missed the measured one by 4 percentage points in the median, but by 19 to 28 in copper, TiN and AuAl₂, and in an earlier test by 38 in VN."}, "notes": ["The spectrum is that of independent particles, without local fields or spin–orbit coupling. The free electrons' damping isn't calculated, but taken as 0.1 eV. The transitions between bands are smeared by 0.1 eV, and their lifetimes, which would smooth peaks and dips, are left out.", "A reflectance is a flat surface's at normal incidence, and the colour is that of its mirror reflection in daylight. They and ε are means over polarisations. The film is free-standing and has that mean ε, and the sunlight is AM1.5G. The sphere is far smaller than the wavelength, and a value for a range is a mean over photon energy. The dip is the lowest clear local minimum from 390 to 750 nm, and its place is only rough.", "The 4f electrons of Tb are held in the core, so every transition from or to them is missing.", "The lowest plasmon is taken as the first energy at which ε₁ rises through zero with an ε₂ under 2, or under 5 if that zero is sharp. The strongest peak of energy loss can lie far higher. Over 8 eV ε₁ often grazes zero, so the plasmon can be many eV wide, and another zero could have counted. Its energy hasn't been tested against measurement.", "The remaining notes are on the crystal's structure and ground state.", "Tb is calculated as trivalent, with its 4f electrons held in the core, so their moment and levels are left out. Its PAW file is pslibrary's, regenerated with an added f projector that was set by agreement with VASP.", "The ground state's values with spin–orbit coupling are our DFT code's without it, plus the changes that VASP finds in r²SCAN, since our DFT code can't add it with our PAW files that hold 4f electrons in the core."], "caution": "The crystal's structure or ground state is in some doubt; see the notes after the results.", "values": {"unscreened_plasma_energy_of_free_electrons_eV": 3.58, "least_unscreened_plasma_energy_over_polarisations_eV": 2.75, "polarisation_of_plasmon_and_onset": "along c", "lowest_plasmon_eV": 11.41, "interband_onset_eV": null, "reflectance_percent": {"450 nm": 45, "550 nm": 54, "633 nm": 51, "650 nm": 50}, "permittivity_at_633_nm": {"ε1": 4.4, "ε2": 19}, "dip_in_reflectance": {"wavelength_nm": 450, "reflectance_percent": 45}, "interband_ε2": {"0.5 eV": 38, "0.75 eV": 31, "1 eV": 34, "1.25 eV": 23, "1.5 eV": 24, "2 eV": 20, "3 eV": 18, "5 eV": 6.5}, "colour_CIELAB": {"L*": 77, "a*": -2, "b*": 6, "C*": 6}, "sunlight_absorbed_by_an_opaque_piece_percent": 45, "daylight_through_a_10_nm_film_percent": 24, "width_of_hyperbolic_range_eV": 0.0, "absorption_of_a_small_sphere_in_water_um2_per_um3": {"400 to 700 nm": 15, "700 to 1350 nm": 6.0}, "mean_interband_ε2_from_800_to_2500_nm": 29}, "structure": {"cell": {"a": 7.806, "c": 3.777}, "sites": [["Tb", "3f", 0.403, 0, 0], ["Pd", "1a", 0, 0, 0], ["Pd", "2d", "1/3", "2/3", 0.5], ["Tl", "3g", 0.7325, 0, 0.5]], "relaxed_in": "r²SCAN", "starting_structure": "a measured one from the Crystallography Open Database"}, "ground_state": {"method": "r²SCAN", "program": "our DFT code", "energy_above_hull_meV_per_atom": 0, "magnetic_order_without_4f_moments": "none"}, "notes_on_the_results": {"notes": ["The free electrons' plasma energy is 3.58 eV (2.8 across c and 4.8 along c). The plasmon is given for light polarised along c, where the crystal conducts best. That polarisation's ε₁ first rises through zero at 1.06 eV, but with an ε₂ of 20 that is too damped to count as a plasmon. The lowest zero that is sharp, or has little loss, is the plasmon at 11.41 eV.", "Up to 8 eV, the mean ε₂ of the transitions between bands has a local peak of 18 at 3.0 eV. For light polarised along c, the ε₂ of the transitions between bands is already over 1 at 0.3 eV, the lowest energy that is looked at, so no onset is given. A clear window, in which it stays under 1 just above the plasmon, is looked for only where the plasmon lies under 5 eV.", "At 633 nm, by axis, ε is 7.1 + 20i across c and −1.2 + 17i along c. Depending on the polarisation, it reflects 50% across c and 53% along c, a contrast of 3 points.", "The absorption of a small sphere of it in water has no strong, clear peak between 0.5 and 5 eV, but rises to 85 μm² per μm³ by 5 eV. The sphere's plasmon needs ε₁ near −3.5 and a small ε₂.", "From 1.45 eV to 2.21 eV, ε₁ is negative for one polarisation and positive for another, and that is the widest of several such stretches. But to count as hyperbolic it has to be larger in size than ε₂ in both, and no such range is 0.05 eV wide. Within that stretch it comes nearest at 1.74 eV, where ε is 4.6 + 17i across c and −4.6 + 17i along c.", "The remaining notes are on the crystal's structure and ground state.", "Learned potentials relaxed some other structures of this formula and put them higher, and DFT didn't calculate them, so one may still be lower."]}, "run_times": {"this_property": ["Our DFT code, r²SCAN single point with independent-particle optics (9 atoms, 432 k-points, 87 empty bands): 48 min on 4 vCPUs (AMD EPYC)."]}}